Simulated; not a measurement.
{"formula": "YbCd", "space_group": "Pm-3m", "property": "Bader charges", "method": {"name": "r²SCAN, with Bader's analysis of the density", "program": "our DFT code", "known_error": "In our tests on over 100 crystals, our DFT code's and VASP's mean charges of an element differed by 0.01 e in the median, and by about 0.3 e at most, in perchlorates, where our DFT code's match a calculation with all the electrons."}, "notes": ["A Bader charge is not an oxidation state: in a salt it's usually smaller, and in an alloy it also counts how the atoms share the space.", "Our own script averages the atoms' charges, and gives any maximum of the density on a bond between two like atoms of a non-metal or metalloid to those atoms.", "Electrons between the atoms, as in an electride, count as an atom's unless the density has a maximum there.", "The values leave out spin–orbit coupling.", "The remaining notes are on the crystal's structure and ground state.", "r²SCAN binds trivalent Yb too weakly, by about 0.6 eV for each Yb atom beyond its usual error, and divalent YbCl₂ by 0.4, in our tests against measurement. It also puts Yb's filled 4f levels too high, which narrows the gap of a compound of divalent Yb or closes it."], "caution": "The crystal's structure or ground state is in some doubt; see the notes after the results.", "values": {"mean_charges_e": {"Yb": 1.22, "Cd": -1.22}, "mean_basin_volumes_Å3": {"Yb": 19.3, "Cd": 33.2}}, "structure": {"cell": {"a": 3.743}, "sites": [["Yb", "1a", 0, 0, 0], ["Cd", "1b", 0.5, 0.5, 0.5]], "relaxed_in": "r²SCAN", "starting_structure": "a calculated one from the Materials Project"}, "ground_state": {"method": "r²SCAN", "program": "our DFT code", "energy_above_hull_meV_per_atom": 0, "magnetic_order": "none"}, "notes_on_the_results": {"notes": ["The remaining notes are on the crystal's structure and ground state.", "Spin–orbit coupling takes the ground state's density of states at the Fermi level from 1.05 to 2.10 per eV per atom. So large a change may come from a sharp peak, and is then unreliable."]}, "run_times": {"this_property": ["Our DFT code, r²SCAN single point with Bader charges (2 atoms, 4,000 k-points): 8 s on 4 vCPUs (AMD EPYC)."]}}